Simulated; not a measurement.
{"formula": "Ba2SiS4", "space_group": "Pnma", "property": "refractive index and optical absorption", "method": {"name": "r²SCAN+rVV10 by independent particles, moved to HSE06's gap, without excitons, local fields, phonons or spin–orbit coupling", "program": "dft", "known_error": "In our tests on 54 crystals with direct gaps over 1.2 eV, it missed the refractive index measured below the gap by 3% on average, while Abbe numbers were about a quarter too high, and absorption near the edge was often only half the measured."}, "notes": ["Coordinates of k are in the reciprocal axes of the conventional cell.", "The remaining notes are on the crystal's structure and ground state.", "The gap in r²SCAN+rVV10 is typically 20 to 30% too narrow, by our tests."], "structure": {"cell": {"a": 8.924, "b": 6.758, "c": 12.035}, "sites": [["Ba", "4c", 0.0204, 0.25, 0.1709], ["Ba", "4c", 0.367, 0.25, 0.911], ["Si", "4c", 0.2677, 0.25, 0.5759], ["S", "4c", 0.003, 0.25, 0.9024], ["S", "4c", 0.1911, 0.25, 0.409], ["S", "8d", 0.1747, 0.5058, 0.6475]], "relaxed_in": "r²SCAN+rVV10", "starting_structure": "a calculated one from the Materials Project"}, "values": {"refractive_index_at_long_wavelengths": 2.21, "electronic_permittivity": 4.89, "refractive_index_at_589_nm": 2.29, "refractive_index_at_589_nm_by_polarisation": {"along a": 2.31, "along b": 2.3, "along c": 2.27}, "birefringence_at_long_wavelengths": 0.045, "birefringence_at_589_nm": 0.048, "abbe_number": 21, "onset_of_direct_absorption_at_1_per_μm_eV": 4.28, "onset_above_band_gap_eV": 0.2, "onset_of_direct_absorption_at_10_per_μm_eV": 4.57, "direct_absorption_at_589_nm_per_μm": 0, "efficiency_of_an_ideal_solar_cell_0.5_μm_thick_by_direct_absorption_percent": 0.0}, "ground_state": {"method": "r²SCAN+rVV10", "program": "dft", "energy_above_hull_meV_per_atom": 0, "magnetic_order": "none"}, "notes_on_the_results": {"notes": ["Every transition is moved up by 0.58 eV, which makes the least direct gap 4.10 eV, as in HSE06. That is also its band gap, to within 0.02 eV.", "The transition across r²SCAN+rVV10's least direct gap, at a point near k = (0.12, 0, 0), is weak: its Kane energy 2|p|²/m is 0.02 eV, as a mean over polarisations (0.00 along a, 0.07 along b and 0.00 along c). That is summed over the 2 transitions within about 0.03 eV of the lowest. The first transition at that point whose mean Kane energy is 1 eV or more lies 0.33 eV higher.", "Some polarisation reaches 1 per μm at 4.18 eV, and at 4.46 eV all of them do, a spread of 0.28 eV. By axis, it is first reached at 4.46 eV along a, 4.26 eV along b and 4.18 eV along c.", "Up to 11 eV, the mean ε₂, smoothed, has peaks of 8.2 at 6.8 eV and 7.9 at 8.0 eV.", "The onsets share the error of HSE06's gap. In our tests on crystals other than halides to which it gave 4 to 6 eV, HSE06 missed 14 measured band gaps by 0.4 eV on average, nearly always too narrow, and 28 edges of absorption by as much, either way."]}, "run_times": {"this_property": ["HSE06 single point with band energies (28 atoms, 8 k-points, bands at 5 k-points): 32 s on 32 vCPUs (AMD EPYC).", "r²SCAN+rVV10 single point with independent-particle optics, 2 runs (28 atoms, 24 k-points): 26 s (1 k-point for the optics, 105 empty bands) and 6.3 min (171 empty bands) on 16 vCPUs (AMD EPYC).", "Together these used 2.1 vCPU-hours."]}}